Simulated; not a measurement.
{"formula": "Sc3MgO", "space_group": "Cmcm", "property": "optical response and colour of a metal", "method": {"name": "r²SCAN", "program": "dft", "known_error": "In our tests on 21 metals, its reflectance near 633 nm missed the measured one by 4 percentage points in the median, but by 19 to 28 in copper, TiN and AuAl₂, and in an earlier test by 38 in VN."}, "notes": ["The spectrum is that of independent particles, without local fields or spin–orbit coupling. The free electrons' damping isn't calculated, but taken as 0.1 eV. The transitions between bands are smeared by 0.1 eV, and their lifetimes, which would smooth peaks and dips, are left out.", "A reflectance is a flat surface's at normal incidence, and the colour is that of its mirror reflection in daylight. They and ε are means over polarisations. The film is free-standing and has that mean ε, and the sunlight is AM1.5G. The sphere is far smaller than the wavelength, and a value for a range is a mean over photon energy.", "The lowest plasmon is taken as the first energy at which ε₁ rises through zero with an ε₂ under 2, or under 5 if that zero is sharp. The strongest peak of energy loss can lie far higher. Over 8 eV ε₁ often grazes zero, so the plasmon can be many eV wide, and another zero could have counted. Its energy hasn't been tested against measurement."], "values": {"unscreened_plasma_energy_of_free_electrons_eV": 2.52, "least_unscreened_plasma_energy_over_polarisations_eV": 1.38, "polarisation_of_plasmon_and_onset": "along a", "lowest_plasmon_eV": 8.85, "interband_onset_eV": null, "reflectance_percent": {"450 nm": 45, "550 nm": 46, "633 nm": 51, "650 nm": 52}, "permittivity_at_633_nm": {"ε1": -3.3, "ε2": 12}, "interband_ε2": {"0.5 eV": 44, "0.75 eV": 37, "1 eV": 25, "1.25 eV": 21, "1.5 eV": 20, "2 eV": 12, "3 eV": 6.7, "5 eV": 5.1}, "plasmonic_quality_−ε1/ε2_at_633_nm": 0.27, "colour_CIELAB": {"L*": 74, "a*": 2, "b*": 2, "C*": 3}, "sunlight_absorbed_by_an_opaque_piece_percent": 46, "daylight_through_a_10_nm_film_percent": 38, "width_of_hyperbolic_range_eV": 0.0, "absorption_of_a_small_sphere_in_water_um2_per_um3": {"400 to 700 nm": 27, "700 to 1350 nm": 7.5}, "mean_interband_ε2_from_800_to_2500_nm": 28}, "structure": {"cell": {"a": 3.311, "b": 12.385, "c": 8.992}, "sites": [["Sc", "4c", 0, 0.0333, 0.25], ["Sc", "8f", 0, 0.382, 0.0385], ["Mg", "4c", 0, 0.7409, 0.25], ["O", "4a", 0, 0, 0]], "relaxed_in": "r²SCAN", "starting_structure": "a calculated one from the Alexandria database"}, "ground_state": {"method": "r²SCAN", "program": "dft", "energy_above_hull_meV_per_atom": 58, "magnetic_order": "none"}, "notes_on_the_results": {"notes": ["The free electrons' plasma energy is 2.52 eV (3.6 along a, 1.4 along b and 2.1 along c). The plasmon is given for light polarised along a, where the crystal conducts best. That polarisation's ε₁ first rises through zero at 1.99 eV, but with an ε₂ of 7.9 that is too damped to count as a plasmon. The lowest zero that is sharp, or has little loss, is the plasmon at 8.85 eV.", "For light polarised along a, the ε₂ of the transitions between bands is already over 1 at 0.3 eV, the lowest energy that is looked at, so no onset is given. A clear window, in which it stays under 1 just above the plasmon, is looked for only where the plasmon lies under 5 eV.", "At 633 nm, by axis, ε is −0.32 + 7.8i along a, −3.6 + 16i along b and −6.0 + 12i along c. Depending on the polarisation, it reflects 39% along a, 55% along b and 58% along c, a contrast of 19 points.", "The absorption of a small sphere of it in water has no strong, clear peak between 0.5 and 5 eV, but rises to 72 μm² per μm³ by 5 eV. The sphere's plasmon needs ε₁ near −3.5 and a small ε₂.", "From 0.3 eV, the lowest energy that is looked at, to 1.59 eV, ε₁ is negative for one polarisation and positive for another, and that is the widest of several such stretches. But to count as hyperbolic it has to be larger in size than ε₂ in both, and no such range is 0.05 eV wide. Within that stretch it comes nearest at 0.88 eV, where ε is −23 + 25i along a, 16 + 28i along b and −9.7 + 39i along c.", "The remaining notes are on the crystal's structure and ground state.", "The crystal lies 58 meV per atom above another structure of this formula, one from OQMD in space group Pm-3m."]}, "run_times": {"this_property": ["r²SCAN single point with independent-particle optics (10 atoms, 432 k-points, 216-point k-mesh for the optics, 136 bands, k·p interpolation between the k-points): 1.9 min on 4 vCPUs (AMD EPYC)."]}}